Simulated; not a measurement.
{"formula": "LaV2Al20", "space_group": "Fd-3m", "property": "relaxed structure and formation energy", "method": {"name": "r²SCAN", "program": "dft", "known_error": "On alloys and other crystals with few anions or none in our tests, it missed measured formation enthalpies by 0.05 eV per atom and volumes by 1.5% on average. Its competing phases and elements may have used one too. Put on one zero, their energies agreed within 0.13 meV per atom in nine of ten, but about one magnetic run in fifty ended in another state."}, "notes": ["A learned potential took the relaxation's first steps, and DFT finished it. No distortion of lower symmetry was looked for, except any that an order of spins or orbitals brings, so the crystal may be unstable against one.", "The hull is built from a list of measured and predicted phases of these elements, in the same method. Most of those were relaxed by a learned potential and then loosely by DFT, which in a few left the potential's cell as it was.", "In our tests the cohesive energies of 22 transition metals missed by 0.4 eV per atom on average, and a compound carries its elements' errors in proportion.", "The states at the Fermi level are averaged over about 0.1 eV.", "A label such as Al1 counts that element's sites, in the structure's order.", "The formation energy is relative to double hcp La, bcc V and fcc Al.", "Our list of phases has no other structure of this formula, so none was compared."], "structure": {"origin_choice": 2, "cell": {"a": 14.488}, "sites": [["La", "8a", 0.125, 0.125, 0.125], ["V", "16d", 0.5, 0.5, 0.5], ["Al", "16c", 0, 0, 0], ["Al", "48f", 0.4874, 0.125, 0.125], ["Al", "96g", 0.0584, 0.0584, 0.3268]], "relaxed_in": "r²SCAN", "before_relaxation": {"source": "a measured one from the Crystallography Open Database", "space_group": "Fd-3m", "origin_choice": 2, "cell": {"a": 14.623}, "sites": [["La", "8a", 0.125, 0.125, 0.125], ["V", "16d", 0.5, 0.5, 0.5], ["Al", "16c", 0, 0, 0], ["Al", "48f", 0.4871, 0.125, 0.125], ["Al", "96g", 0.0586, 0.0586, 0.3264]]}}, "values": {"formation_energy_eV_per_atom": -0.222, "energy_above_hull_meV_per_atom": 0, "cohesive_energy_eV_per_atom": 3.92, "band_gap_eV": 0.0, "states_at_fermi_level_per_eV_per_atom": 0.35, "unenhanced_sommerfeld_coefficient_mJ_per_K2_per_mol_of_atoms": 0.82, "density_g_per_cm3": 3.41, "volume_Å3_per_atom": 16.53, "magnetic_order": "none", "dimensions_of_bonding": 3, "is_polar": false, "nearest_neighbours_Å": {"V–Al": 2.57, "Al–Al": 2.7, "La–Al": 3.14}, "neighbours": {"La": "16 Al (4 at 3.14 and 12 at 3.23 Å)", "V": "12 Al (6 at 2.57 and 6 at 2.78 Å) [icosahedron]", "Al1": "12 Al at 3.11 Å and 2 La at 3.14 Å", "Al2": "2 V at 2.57 Å and 10 Al (2 at 2.70, 4 at 2.82 and 4 at 2.83 Å)", "Al3": "10 Al at 2.70 to 3.11 Å, 1 V at 2.78 Å and 1 La at 3.23 Å"}, "lowest_mixture_of_other_formulas": [{"formula": "Al", "share_of_atoms": 0.449}, {"formula": "VAl3", "space_group": "I4/mmm", "share_of_atoms": 0.348, "formation_energy_eV_per_atom": -0.336, "structure_is_from": "the Materials Project"}, {"formula": "La3Al11", "space_group": "Immm", "share_of_atoms": 0.203, "formation_energy_eV_per_atom": -0.414, "structure_is_from": "the Materials Project"}], "energy_above_that_mixture_meV_per_atom": -21}, "measured": ["Measured at 293 K: a = 14.623 Å (Kangas et al., Journal of Solid State Chemistry, 2012; COD 1562867). The relaxed volume is 2.7% smaller. In the measured cell, the relaxed fractional coordinates put every atom within 0.01 Å of its measured place.", "Measured: volume 16.99 Å³/atom (diffraction).", "Measured: volume 16.99 Å³/atom (293 K, diffraction)."], "notes_on_the_results": {"notes": ["The relaxed crystal is itself among the listed phases, one from the Materials Project, and the Materials Project or the COD lists a sample in its space group.", "No lower state came from starting with parallel or opposed spins."]}, "run_times": {"relaxation_and_ground_state": ["The learned potential PET-OMat, first guess at the structure, which DFT may not use (46 atoms): 14 s on 4 vCPUs (AMD EPYC).", "r²SCAN single point (46 atoms, 16 k-points, spin-polarised): 30 s on 4 vCPUs (AMD EPYC).", "r²SCAN single point, 6 runs: from 6 s (46 atoms, 4×4×4 k-mesh, light settings) to 38 s (92 atoms, 32 k-points, spin-polarised, light settings) on 16 vCPUs (AMD EPYC), summing to 88 s.", "r²SCAN relaxation (46 atoms, 4×4×4 k-mesh, 4 steps): 12 s on 16 vCPUs (AMD EPYC).", "r²SCAN single point with band energies (46 atoms, 4×4×4 k-mesh, bands at 32 k-points): 12 s on 16 vCPUs (AMD EPYC).", "Together these used 33 vCPU-minutes."]}}